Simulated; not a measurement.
{"formula": "SrZnSnSe4", "space_group": "Ama2", "property": "relaxed structure and formation energy", "method": {"name": "r²SCAN+rVV10", "program": "dft", "known_error": "On compounds with a large volume per atom in our tests, it missed measured formation enthalpies by 0.06 eV per atom and volumes by 1.7% on average. Its competing phases and elements may have used any of our builds. Put on one zero, their energies agreed within 0.13 meV per atom in nine of ten, but about one magnetic run in fifty ended in another state."}, "notes": ["A learned potential took the relaxation's first steps, and DFT finished it. No distortion of lower symmetry was looked for, except any that an order of spins or orbitals brings, so the crystal may be unstable against one.", "The values with spin–orbit coupling rest on a further run, with no atom moved. All the others leave it out.", "The hull is built from a list of measured and predicted phases of these elements, in the same method. Most of those were relaxed by a learned potential and then loosely by DFT, which in a few left the potential's cell as it was.", "A label such as Se1 counts that element's sites, in the structure's order.", "Our list of phases has no other structure of this formula, so none was compared.", "The gap in r²SCAN+rVV10 is typically 20 to 30% too narrow, by our tests."], "values": {"formation_energy_eV_per_atom": -1.097, "energy_above_hull_meV_per_atom": 12, "cohesive_energy_eV_per_atom": 3.65, "band_gap_eV": 2.11, "gap_is_direct": false, "least_direct_gap_eV": 2.21, "density_g_per_cm3": 4.99, "volume_Å3_per_atom": 27.96, "magnetic_order": "none", "formation_energy_with_spin_orbit_eV_per_atom": -1.095, "band_gap_with_spin_orbit_eV": 2.02, "least_direct_gap_with_spin_orbit_eV": 2.1, "dimensions_of_bonding": 3, "is_polar": true, "nearest_neighbours_Å": {"Zn–Se": 2.39, "Sn–Se": 2.49, "Sr–Se": 3.21}, "neighbours": {"Sr": "8 Se at 3.21 to 3.32 Å", "Zn": "4 Se (1 at 2.39, 2 at 2.50 and 1 at 2.53 Å) [ZnSe₄, with angles of 99, 102 and 126°]", "Sn": "4 Se (1 at 2.49, 2 at 2.55 and 1 at 2.57 Å) [SnSe₄ tetrahedron, angles 96 to 122°]", "Se1": "1 Zn at 2.39 Å, 1 Sn at 2.57 Å (Zn–Se–Sn 107°) and 2 Sr at 3.22 Å", "Se2": "1 Sn at 2.49 Å, 1 Zn at 2.53 Å (Sn–Se–Zn 109°) and 2 Sr at 3.21 Å", "Se3": "1 Zn at 2.50 Å, 1 Sn at 2.55 Å (Zn–Se–Sn 78°) and 2 Sr at 3.27 and 3.32 Å"}, "shortest_distances_of_other_pairs_Å": {"Zn–Sn": 3.17}, "lowest_mixture_of_other_formulas": [{"formula": "SnSe2", "space_group": "P-3m1", "share_of_atoms": 0.429, "formation_energy_eV_per_atom": -0.443, "structure_is_from": "the Materials Project"}, {"formula": "SrSe", "space_group": "Fm-3m", "share_of_atoms": 0.286, "formation_energy_eV_per_atom": -2.388, "structure_is_from": "the Materials Project"}, {"formula": "ZnSe", "space_group": "F-43m", "share_of_atoms": 0.286, "formation_energy_eV_per_atom": -0.828, "structure_is_from": "the Materials Project"}], "energy_above_that_mixture_meV_per_atom": 12}, "measured": ["Measured on SrZnSnSe4 (orthorhombic): band gap 1.82 eV.", "Measured on SrZnSnSe4 (orthorhombic): band gap 2.14 eV.", "Measured on SrZnSnSe4 (orthorhombic): density 5.009 g/cm³ (X-ray density)."], "structure": {"cell": {"a": 10.876, "b": 10.957, "c": 6.569}, "sites": [["Sr", "4a", 0, 0, 0], ["Zn", "4b", 0.25, 0.1503, 0.4306], ["Sn", "4b", 0.25, 0.2791, 0.9977], ["Se", "4b", 0.25, 0.0852, 0.7785], ["Se", "4b", 0.25, 0.4486, 0.7447], ["Se", "8c", 0.075, 0.2516, 0.2522]], "relaxed_in": "r²SCAN+rVV10", "before_relaxation": {"source": "a calculated one, made by putting other elements into a structure from the Materials Project or the Crystallography Open Database and relaxing it with the learned potential PET-OMat", "space_group": "Ama2", "cell": {"a": 11.137, "b": 11.142, "c": 6.645}, "sites": [["Sr", "4a", 0, 0, 0], ["Zn", "4b", 0.25, 0.1497, 0.4306], ["Sn", "4b", 0.25, 0.28, 0.999], ["Se", "4b", 0.25, 0.0864, 0.7817], ["Se", "4b", 0.25, 0.4496, 0.7447], ["Se", "8c", 0.0766, 0.2509, 0.2525]]}}, "notes_on_the_results": {"notes": ["Through its 8 Se, Sr shares edges with 2 Sr, 2 Zn and 2 Sn, and corners with 4 Sr, 4 Zn and 4 Sn. Through its 4 Se, Zn shares edges with 2 Sr and 1 Sn, and corners with 4 Sr and 2 Sn. Through its 4 Se, Sn shares edges with 2 Sr and 1 Zn, and corners with 4 Sr and 2 Zn.", "The formation energy is relative to fcc Sr (ferromagnetic in r²SCAN+rVV10, unlike the real metal; the moments lower that metal by about 8 meV per Sr atom), hcp Zn, grey Sn and trigonal Se.", "No moments survive from a start with parallel spins.", "The band gap is indirect, from a point near k = (0, 0.33, 0) to the zone-boundary point k = (0, 1, 0). The least direct gap lies at Γ. Here k is in the reciprocal axes of the conventional cell."]}, "run_times": {"relaxation_and_ground_state": ["The learned potential PET-MAD, first guess at the structure, which DFT may not use (14 atoms): 12 s on 4 vCPUs (AMD EPYC).", "r²SCAN+rVV10 single point, 3 runs (14 atoms): from 12 s (18 k-points) to 39 s (108 k-points) on 4 vCPUs, summing to 66 s.", "r²SCAN+rVV10 relaxation (14 atoms, 24 k-points, 6 steps): 53 s on 4 vCPUs (Intel Xeon Platinum 8375C).", "r²SCAN+rVV10 single point with band energies (14 atoms, 32 k-points, bands at 55 k-points): 11 s on 16 vCPUs (AMD EPYC).", "r²SCAN+rVV10 single point with band energies (14 atoms, 32 k-points, bands at 30 k-points): 72 s on 4 vCPUs (Intel Xeon Platinum 8124M).", "r²SCAN+rVV10+SOC single point with band energies (14 atoms, 18 k-points, bands at 10 k-points): 72 s on 4 vCPUs (AMD EPYC).", "Together these used 21 vCPU-minutes."]}}